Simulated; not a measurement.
{"formula": "LaEu2Pt3Pb3", "space_group": "Amm2", "property": "magnetic ground state among collinear orders", "method": {"name": "r²SCAN", "program": "dft", "known_error": "On compounds whose moments are Eu's in our tests, it told rightly whether a magnet has a net moment or is an antiferromagnet in 40 of 65, gave a net moment to 25 of the 51 antiferromagnets, and gave moments to all 6 that have no magnetic order. Its competing phases and elements may have used any of our builds. Put on one zero, their energies agreed within 0.13 meV per atom in nine of ten, but about one magnetic run in fifty ended in another state."}, "notes": ["The moments are spins alone, and a site's is that within a sphere whose radius is about 0.4 of its atom's shortest bond.", "A label such as Pt2 counts that element's sites, in the structure's order.", "The values with spin–orbit coupling rest on a further run, with no atom moved and the spins started along c. All the others leave it out.", "r²SCAN puts Eu's filled 4f levels too high, which narrows the gap of a compound of divalent Eu or closes it, and its volume can be 5% too small.", "r²SCAN can choose the wrong magnetic order in a metal."], "caution": "Some of these results are doubtful; see the notes after them.", "values": {"magnetic_order": "antiferromagnetic", "kind_of_order_is_decided_in_this_method": true, "net_moment_μB_per_formula_unit": 0.0, "site_moments_μB": {"Eu": [6.77, -6.77], "Pt2": [0.04, -0.04]}, "with_spin_orbit": {"sizes_of_spin_moments_μB": {"Eu": 6.73}}, "without_it_on_the_same_k_points": {"sizes_of_spin_moments_μB": {"Eu": 6.77}}, "list_of_orders": [{"order": "the ground state's order (spins opposed in none of the Eu–Eu pairs at 4.12 Å, none at 4.15 Å and all at 5.53 Å)", "energy_meV_per_magnetic_atom": -7.8}, {"order": "spins opposed in all of the Eu–Eu pairs at 4.12 Å, all at 4.15 Å and none at 5.53 Å", "energy_meV_per_magnetic_atom": -5.9}, {"order": "spins opposed in half of the Eu–Eu pairs at 4.12 Å, none at 4.15 Å and all at 5.53 Å", "energy_meV_per_magnetic_atom": -2.6}, {"order": "spins opposed in all of the Eu–Eu pairs at 4.12 Å, all at 4.15 Å and all at 5.53 Å", "energy_meV_per_magnetic_atom": -1.9}, {"order": "parallel spins", "energy_meV_per_magnetic_atom": 0}]}, "structure": {"cell": {"a": 4.155, "b": 13.52, "c": 7.864}, "sites": [["La", "2a", 0, 0, 0], ["Eu", "4d", 0, 0.2045, 0.3827], ["Pt", "2a", 0, 0, 0.5952], ["Pt", "4e", 0.5, 0.1615, 0.082], ["Pb", "2b", 0.5, 0, 0.3376], ["Pb", "4e", 0.5, 0.1316, 0.7119]], "relaxed_in": "r²SCAN", "starting_structure": "a calculated one from the Open Quantum Materials Database"}, "ground_state": {"method": "r²SCAN", "program": "dft", "energy_above_hull_meV_per_atom": 0}, "notes_on_the_results": {"notes": ["By their coarse meshes of k-points, the list's energies can be several meV off.", "Spins are parallel out to 4.15 Å, and opposed in all of the Eu–Eu pairs at 5.53 Å and in none at 5.85 Å. The spins form (010) layers 1.2 to 5.5 Å apart, two up and two down.", "This is the lowest state found from 12 collinear starts. The list's distances and energies, per Eu, are from rougher runs with fewer k-points, on the structure relaxed from parallel spins. With the full k-points, and relaxed only where that promised a gain, this state lies 5.8 meV per Eu below parallel spins. Relaxing this order promised next to no gain, so its structure is the one to which the parallel start relaxed. The list leaves out further states, from −0.5 up."]}}